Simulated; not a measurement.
{"formula": "C4H20MnN4O18V6", "space_group": "P-1", "property": "refractive index and optical absorption", "method": {"name": "r²SCAN+U+rVV10 by independent particles, moved to HSE06's gap, without excitons, local fields, phonons or spin–orbit coupling", "program": "dft", "known_error": "We have no test on magnets, and in our tests on 54 other crystals with direct gaps over 1.2 eV, it missed the refractive index measured below the gap by 3% on average."}, "notes": ["In a magnet one shift for all transitions is crude, and those within an ion's own shell, which colour many such crystals, are missing. Local fields would lower the index and the absorption most for light polarised perpendicular to its layers. In our tests on four layered semiconductors, that index less the one within the layers was 0.2 to 0.6 too high, so a large birefringence may be half the real one, and a small one many times too small or of the wrong sign.", "The onsets share the error of HSE06's gap. In our tests on 44 magnetic insulators of 3d metals, HSE06 missed the measured gap, mostly an edge of absorption, by 0.7 eV on average, and was usually too wide.", "Coordinates of k are in the reciprocal axes of the conventional cell.", "The remaining notes are on the crystal's structure and ground state.", "In our tests on oxides, the gap in r²SCAN with a U missed measured ones by 0.5 eV on average, and was about as often too wide as too narrow.", "r²SCAN+U+rVV10 can choose the wrong magnetic order, or give one to a crystal that really has none."], "caution": "The crystal's structure or ground state is in some doubt; see the notes after the results.", "structure": {"cell": {"a": 8.007, "b": 8.363, "c": 8.714, "alpha": 77.78, "beta": 63.49, "gamma": 83.6}, "sites": [["N", "2i", 0.28, 0.6671, 0.2088], ["N", "2i", 0.3181, 0.3639, 0.8226], ["H", "2i", 0.1595, 0.7164, 0.2015], ["H", "2i", 0.2346, 0.2843, 0.9362], ["H", "2i", 0.245, 0.5737, 0.3166], ["H", "2i", 0.234, 0.4128, 0.7629], ["H", "2i", 0.2878, 0.8765, 0.3016], ["H", "2i", 0.3558, 0.6175, 0.0972], ["H", "2i", 0.3598, 0.4588, 0.8557], ["H", "2i", 0.4261, 0.1758, 0.6787], ["H", "2i", 0.4492, 0.6393, 0.4174], ["H", "2i", 0.4596, 0.8664, 0.0875], ["Mn", "1a", 0, 0, 0], ["V", "2i", 0.0241, 0.7133, 0.7443], ["V", "2i", 0.1737, 0.2285, 0.5345], ["V", "2i", 0.4151, 0.7915, 0.7554], ["C", "2i", 0.3872, 0.7958, 0.2185], ["C", "2i", 0.4799, 0.276, 0.7042], ["O", "2i", 0.014, 0.2164, 0.4469], ["O", "2i", 0.0544, 0.4686, 0.1608], ["O", "2i", 0.0719, 0.1603, 0.7496], ["O", "2i", 0.0828, 0.1641, 0.1078], ["O", "2i", 0.2308, 0.4187, 0.5027], ["O", "2i", 0.2695, 0.7149, 0.683], ["O", "2i", 0.2856, 0.9163, 0.8908], ["O", "2i", 0.381, 0.1121, 0.4242], ["O", "2i", 0.4798, 0.6331, 0.8668]], "relaxed_in": "r²SCAN+U+rVV10 (U = 1.7 eV on Mn and 1 eV on V)", "starting_structure": "a measured one from the Crystallography Open Database"}, "values": {"refractive_index_at_long_wavelengths": 1.94, "electronic_permittivity": 3.77, "refractive_index_at_589_nm": 2.02, "refractive_index_at_589_nm_by_polarisation": {"at 8° from a": 1.93, "at 36° from b": 2.02, "at 41° from c": 2.09}, "birefringence_at_long_wavelengths": 0.119, "birefringence_at_589_nm": 0.16, "abbe_number": 14, "onset_of_direct_absorption_at_1_per_μm_eV": 2.93, "onset_above_band_gap_eV": 0.07, "onset_of_direct_absorption_at_10_per_μm_eV": 4.58, "direct_absorption_at_589_nm_per_μm": 0, "efficiency_of_an_ideal_solar_cell_0.5_μm_thick_by_direct_absorption_percent": 5.1}, "ground_state": {"method": "r²SCAN+U+rVV10", "program": "dft", "energy_above_hull_meV_per_atom": 110, "magnetic_order": "ferromagnetic", "kind_of_order_is_decided_in_this_method": false}, "notes_on_the_results": {"notes": ["Every transition is moved up by 0.91 eV, which makes the least direct gap 2.93 eV, as in HSE06. The band gap in HSE06 is 2.85 eV, and without phonons nothing is absorbed between the two.", "The transition across r²SCAN+U+rVV10's least direct gap, at the zone-boundary point k = (0.5, 0.5, 0.5), is weak: its Kane energy 2|p|²/m is 0.18 eV, as a mean over polarisations. The first transition at that point whose mean Kane energy is 1 eV or more lies 1.81 eV higher.", "Some polarisation reaches 1 per μm at 2.93 eV, and at 3.54 eV all of them do, a spread of 0.61 eV. The first polarisation lies at 39° from c and the last at 49° from b, 79° apart. In between, the strongest absorption falls back to 1.5 per μm, at 3.42 eV.", "Up to 10 eV, the mean ε₂, smoothed, has peaks of 0.68 at 3.1 eV, 0.82 at 3.7 eV, 4.0 at 5.7 eV and 4.3 at 8.8 eV.", "Sunlight (AM1.5G) offers 2.7 mA/cm² above the band gap of 2.85 eV, of which a film 500 nm thick on a mirror, with no reflection at its front, absorbs 2.2 by direct transitions. With only the radiative loss of a perfect absorber with that gap, a film's efficiency would be 5.1%.", "The remaining notes are on the crystal's structure and ground state.", "The magnetic order is undecided, since the lowest states are too close to rank with confidence. The spins lie 8.0 Å or more apart and hardly couple, so they would be paramagnetic at all but the lowest temperatures."]}, "run_times": {"this_property": ["HSE06 single point with band energies (53 atoms, 18 k-points, bands at 7 k-points, spin-polarised): 96 s on 32 vCPUs (AMD EPYC).", "r²SCAN+U+rVV10 single point with independent-particle optics, 2 runs (53 atoms, 100 k-points, spin-polarised): 3.3 min (1 k-point for the optics, 104 empty bands) and 52 min (161 empty bands) on 16 vCPUs (AMD EPYC).", "Together these used 16 vCPU-hours."]}}